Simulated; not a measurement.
{"formula": "BaCo(CO3)2", "space_group": "P-1", "property": "relaxed structure and formation energy", "method": {"name": "r²SCAN+U (U = 2.3 eV on Co)", "program": "dft", "known_error": "On oxides and halides with a U in our tests, it missed measured formation enthalpies by 0.03 eV per atom and volumes by 1% on average. Its competing phases and elements may have used any of our builds. Put on one zero, their energies agreed within 0.13 meV per atom in nine of ten, but about one magnetic run in fifty ended in another state."}, "notes": ["The hull is built from a list of measured and predicted phases of these elements, in the same method. Most of those were relaxed by a learned potential and then loosely by DFT, which in a few left the potential's cell as it was.", "The energies of the metals with a U, and of O₂, F₂ and Cl₂, each have a shift that is fitted to measured formation enthalpies.", "A label such as O1 counts that element's sites, in the structure's order.", "The crystal's structure is within 0.1 Å of space group R-3.", "The formation energy is relative to bcc Ba, Co's fitted energy, graphite and O₂'s fitted energy.", "Our list of phases has no other structure of this formula, so none was compared.", "Its gap is called direct or indirect in the zone of the magnetic cell, which is twice as large as the crystal's primitive cell and folds its bands.", "In our tests on oxides, the gap in r²SCAN with a U missed measured ones by 0.5 eV on average, and was about as often too wide as too narrow.", "r²SCAN+U can choose the wrong magnetic order, or give one to a crystal that really has none.", "With a U, an order of the d orbitals can distort a crystal far more than it really does."], "caution": "Some of these results are doubtful; see the notes after them.", "values": {"formation_energy_eV_per_atom": -2.005, "energy_above_hull_meV_per_atom": 26, "band_gap_eV": 3.53, "gap_is_direct": false, "least_direct_gap_eV": 3.58, "density_g_per_cm3": 4.22, "volume_Å3_per_atom": 12.43, "magnetic_order": "antiferromagnetic", "kind_of_order_is_decided_in_this_method": true, "net_moment_μB_per_formula_unit": 0.0, "dimensions_of_bonding": 3, "is_polar": false, "nearest_neighbours_Å": {"C–O": 1.28, "Co–O": 2.08, "Ba–O": 2.76}, "neighbours": {"Ba": "12 O (6 at 2.76, 4 at 3.18 and 2 at 3.19 Å)", "Co": "6 O (4 at 2.08 and 2 at 2.11 Å) [CoO₆ octahedron, angles 86 to 94°]", "C": "3 O (1 at 1.28 and 2 at 1.29 Å)", "O1": "1 C at 1.28 Å, 1 Co at 2.11 Å (C–O–Co 136°) and 2 Ba at 2.76 and 3.18 Å", "O2": "1 C at 1.29 Å, 1 Co at 2.08 Å (C–O–Co 137°) and 2 Ba at 2.76 and 3.19 Å", "O3": "1 C at 1.29 Å, 1 Co at 2.08 Å (C–O–Co 136°) and 2 Ba at 2.76 and 3.18 Å"}, "shortest_distances_of_other_pairs_Å": {"Ba–C": 3.32}, "lowest_mixture_of_other_formulas": [{"formula": "BaCO3", "space_group": "Pnma", "share_of_atoms": 0.5, "formation_energy_eV_per_atom": -2.539, "structure_is_from": "the Materials Project"}, {"formula": "CoCO3", "space_group": "R-3c", "share_of_atoms": 0.5, "formation_energy_eV_per_atom": -1.523, "structure_is_from": "the Materials Project"}], "energy_above_that_mixture_meV_per_atom": 26}, "structure": {"cell": {"a": 5.021, "b": 5.024, "c": 6.364, "alpha": 66.96, "beta": 89.83, "gamma": 60.12}, "sites": [["Ba", "1a", 0, 0, 0], ["Co", "1f", 0.5, 0, 0.5], ["C", "2i", 0.2408, 0.5213, 0.716], ["O", "2i", 0.0455, 0.3902, 0.2757], ["O", "2i", 0.339, 0.711, 0.7229], ["O", "2i", 0.4382, 0.2267, 0.7239]], "relaxed_in": "r²SCAN+U (U = 2.3 eV on Co)", "before_relaxation": {"source": "a calculated one from the Alexandria database", "space_group": "R-3", "cell": {"a": 5.067, "c": 17.443}, "sites": [["Ba", "3a", 0, 0, 0], ["Co", "3b", 0, 0, 0.5], ["C", "6c", 0, 0, 0.2371], ["O", "18f", 0.0454, 0.4636, 0.9064]]}}, "notes_on_the_results": {"notes": ["A learned potential took the relaxation's first steps, and DFT finished it. Its relaxation looked for no distortion of lower symmetry, except any that an order of spins or orbitals brings. A separate calculation of its harmonic phonons, in the same method, gave an imaginary mode. That may mean that the crystal would distort at 0 K, but in a metal or a magnet it can also be only an error of that calculation. These values are for the structure as given.", "The crystal's relaxation began in space group R-3 with 10 atoms in the primitive cell, and didn't keep that symmetry.", "Through its 12 O, Ba shares edges with 6 Ba, 6 Co and 6 C. Through its 6 O, Co shares edges with 6 Ba, and corners with 6 C. Through its 3 O, C shares edges with 3 Ba, and corners with 3 Co.", "Occupations of the d shells' natural orbitals, out of 1 for each spin, with U = 2.3 eV on Co: Co, majority 1.00 × 3, 0.99 × 2 and minority 1.00, 0.99, 0.10, 0.09, 0.04.", "The electrons with a U may settle in several states, and this is the lowest that a search found in this cell. The orbitals with a U have less symmetry than the starting structure, and the atoms were free to follow."]}, "run_times": {"relaxation_and_ground_state": ["The learned potential PET-OMat, first guess at the structure, which DFT may not use (10 atoms): 9 s on 4 vCPUs (Intel Xeon).", "r²SCAN+U single point (10 atoms, 81 k-points, spin-polarised): 17 s on 4 vCPUs (AMD EPYC).", "r²SCAN+U search for the lowest filling of the orbitals, 3 runs (spin-polarised, light settings): from 25 s (20 atoms, 18 k-points) to 67 s (10 atoms, 25 k-points) on 4 vCPUs (AMD EPYC), summing to 2.0 min.", "r²SCAN+U single point, 14 runs: from 12 s (10 atoms, 80 k-points, light settings) to 33 s (10 atoms, 81 k-points, spin-polarised) on 4 vCPUs (AMD EPYC), summing to 4.8 min.", "r²SCAN+U single point, 8 runs (20 atoms, spin-polarised): from 9 s (40 k-points, light settings) to 33 s (180 k-points) on 16 vCPUs (AMD EPYC), summing to 1.8 min.", "r²SCAN+U relaxation, 5 runs (10 atoms, spin-polarised): from 19 s (80 k-points, 5 steps) to 28 s (360 k-points, 2 steps) on 16 vCPUs (AMD EPYC), summing to 1.9 min.", "r²SCAN+U single point with band energies, 3 runs (20 atoms, 180 k-points, spin-polarised): from 23 s (bands at 30 k-points) to 39 s (bands at 140 k-points) on 16 vCPUs (AMD EPYC), summing to 92 s.", "Together these used 1.9 vCPU-hours."]}}